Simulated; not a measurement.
{"formula": "RbInZrF6", "space_group": "P-31c", "property": "band gap", "method": {"name": "HSE06, without phonons or spin–orbit coupling, but for the values that name the coupling", "program": "dft", "known_error": "In our tests on 31 oxides and halides of Zn, Cd, Ga, In, Ge, Sn or Sb, HSE06's gap was nearly always narrower than the measured one, by 0.55 eV on average."}, "structure": {"cell": {"a": 6.846, "c": 8.137}, "sites": [["Rb", "2c", "1/3", "2/3", 0.25], ["In", "2b", 0, 0, 0], ["Zr", "2d", "2/3", "1/3", 0.25], ["F", "12i", 0.0965, 0.4158, 0.6112]], "relaxed_in": "r²SCAN", "starting_structure": "a calculated one from the Alexandria database"}, "values": {"band_gap_eV": 3.27, "gap_type": "direct", "valence_top_at": "Γ", "conduction_bottom_at": "Γ", "least_direct_gap_eV": 3.27, "band_gap_with_spin_orbit_eV": 3.26}, "ground_state": {"method": "r²SCAN", "program": "dft", "energy_above_hull_meV_per_atom": 81, "band_gap_eV": 2.63, "magnetic_order": "none"}, "notes_on_the_results": {"notes": ["The gap with spin–orbit coupling is HSE06's, less the 0.01 eV that the coupling takes from the gap in r²SCAN on this structure."]}, "run_times": {"this_property": ["HSE06 single point (18 atoms, 48 k-points): 16 s on 16 vCPUs (Intel Xeon).", "r²SCAN+SOC single point with band energies (18 atoms, 48 k-points, with a search for the band edges over many further k-points): 12 s on 16 vCPUs (Intel Xeon).", "Together these used 7.5 vCPU-minutes.", "Of these, the runs added for a study of the band edges with spin–orbit coupling (methods run: r²SCAN+SOC) used 3.2 vCPU-minutes.", "A calculation may also rest on runs that weren't added for it."]}}